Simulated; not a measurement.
{"formula": "Ag3PuCl6", "space_group": "R-3", "property": "relaxed structure and formation energy", "method": {"name": "r²SCAN+U (U = 1 eV on Pu)", "program": "dft", "known_error": "On 18 oxides and halides of Np and Pu in our tests, each left out of the fit of its elements' energies, it missed measured formation enthalpies by 0.04 eV per atom on average, but, partly against estimated enthalpies, it put some halides 0.05 to 0.27 too low."}, "notes": ["A learned potential took the relaxation's first steps, and DFT finished it. No distortion of lower symmetry was looked for, except any that an order of spins or orbitals brings, so the crystal may be unstable against one.", "The values with spin–orbit coupling rest on a further run, with no atom moved and the spins started along c. All the others leave it out.", "The hull is built from a list of measured and predicted phases of these elements, in the same method. Most of those were relaxed by a learned potential and then loosely by DFT, which in a few left the potential's cell as it was.", "The energies of the metals with a U, and of O₂, F₂ and Cl₂, each have a shift that is fitted to measured formation enthalpies.", "The density takes Pu's mass number as 244.", "A label such as Ag1 counts that element's sites, in the structure's order.", "The formation energy is relative to fcc Ag, Pu's fitted energy and Cl₂'s fitted energy.", "Our list of phases has no other structure of this formula, so none was compared.", "The moments on plutonium are the spins alone, without the orbital moment, which opposes the spin and is usually as large or larger. The real moments on plutonium, and their order, may be quite different, or they may vanish. With five 5f electrons plutonium's real moment is about 1 μB at most, and with six it is zero, so a larger spin here doesn't mean a larger real moment.", "Plutonium has no stable isotope, so this crystal is radioactive.", "The formation energy isn't corrected for spin–orbit coupling.", "In our tests on NpO₂ and PuO₂, the gap in r²SCAN+U was 0.9 to 1.4 eV too narrow (against the measured gaps in McCleskey et al., J. Appl. Phys. 113, 013515, 2013).", "With spin–orbit coupling a gap in r²SCAN+U is usually too narrow, so it needn't be nearer the real one than the gap without.", "r²SCAN+U can choose the wrong magnetic order, or give one to a crystal that really has none."], "caution": "Some of these results are doubtful; see the notes after them.", "values": {"formation_energy_eV_per_atom": -1.332, "energy_above_hull_meV_per_atom": 31, "band_gap_eV": 1.85, "gap_is_direct": false, "least_direct_gap_eV": 1.87, "density_g_per_cm3": 4.93, "volume_Å3_per_atom": 26.26, "magnetic_order": "ferromagnetic", "kind_of_order_is_decided_in_this_method": false, "net_moment_μB_per_formula_unit": 5.0, "band_gap_with_spin_orbit_eV": 1.72, "dimensions_of_bonding": 3, "is_polar": false, "nearest_neighbours_Å": {"Ag–Cl": 2.66, "Pu–Cl": 2.74}, "neighbours": {"Ag1": "6 Cl at 2.75 Å [AgCl₆ octahedron]", "Ag2": "6 Cl (3 at 2.66 and 3 at 2.92 Å) [AgCl₆ octahedron, angles 80 to 104°]", "Pu": "6 Cl at 2.74 Å [PuCl₆ octahedron, angles 86 to 94°]", "Cl": "3 Ag (1 at 2.66, 1 at 2.75 and 1 at 2.92 Å) and 1 Pu at 2.74 Å"}, "shortest_distances_of_other_pairs_Å": {"Ag–Pu": 3.65, "Ag–Ag": 3.98}, "lowest_mixture_of_other_formulas": [{"formula": "AgCl", "space_group": "Fm-3m", "share_of_atoms": 0.6, "formation_energy_eV_per_atom": -0.63, "structure_is_from": "the Materials Project"}, {"formula": "PuCl3", "space_group": "P6_3/m", "share_of_atoms": 0.4, "formation_energy_eV_per_atom": -2.461, "structure_is_from": "the Materials Project"}], "energy_above_that_mixture_meV_per_atom": 31}, "structure": {"cell": {"a": 6.861, "c": 19.324}, "sites": [["Ag", "3a", 0, 0, 0], ["Ag", "6c", 0, 0, 0.311], ["Pu", "3b", 0, 0, 0.5], ["Cl", "18f", 0.0139, 0.3212, 0.5875]], "relaxed_in": "r²SCAN+U (U = 1 eV on Pu)", "before_relaxation": {"source": "a calculated one from the Alexandria database", "space_group": "R-3", "cell": {"a": 6.969, "c": 19.114}, "sites": [["Ag", "3a", 0, 0, 0], ["Ag", "6c", 0, 0, 0.3058], ["Pu", "3b", 0, 0, 0.5], ["Cl", "18f", 0.0144, 0.3176, 0.5874]]}}, "notes_on_the_results": {"notes": ["The lowest orders that were compared lie within 1 meV per magnetic atom of each other, so in this method the crystal would order only below about 10 K, if at all, unless other pairs of spins couple more strongly.", "Through its 6 Cl, Ag1 shares edges with 6 Ag, and corners with 6 Pu. Through its 6 Cl, Ag2 shares a face with 1 Pu, edges with 6 Ag, and corners with 3 Pu. Through its 6 Cl, Pu shares faces with 2 Ag, and corners with 12 Ag.", "The magnetic order is undecided, since the lowest states are too close to rank with confidence.", "The gap depends on the order: in r²SCAN+U and on the same k-points, another state, with opposed spins and no net moment, has a gap that is 0.06 eV wider.", "An order of the f orbitals strains the crystal by up to 0.4%, which is averaged out in the structure that is given.", "Occupations of the f shells' natural orbitals, out of 1 for each spin, with U = 1 eV on Pu: Pu, majority 1.00, 0.99 × 4, 0.07 × 2 and minority 0.04 × 2, 0.03, 0.02 × 2, 0.01, 0.00. These 5f orbitals are found without spin–orbit coupling, which would mix them, so the real states are combinations of them.", "The electrons with a U may settle in several states, and this is the lowest that a search found in this cell. The orbitals with a U have less symmetry than the starting structure, and the atoms were free to follow.", "Both edges of the gap belong to the majority spin. The least direct gap within one spin lies at the zone-boundary point k = (0.5, 0, 0.5). Here k is in the reciprocal axes of the conventional cell."]}, "run_times": {"relaxation_and_ground_state": ["The learned potential PET-OMat, first guess at the structure, which DFT may not use (10 atoms): 5 s on 4 vCPUs (AMD EPYC).", "r²SCAN+U single point, 13 runs (10 atoms, spin-polarised): from 35 s (3×3×3 k-mesh, light settings) to 9.9 min (48 k-points) on 4 vCPUs (Intel Xeon), summing to 22 min.", "r²SCAN+U single point, 8 runs (20 atoms, spin-polarised): from 14 s (18 k-points, light settings) to 3.9 min (90 k-points) on 16 vCPUs (Intel Xeon), summing to 5.9 min.", "r²SCAN+U search for the lowest filling of the orbitals, 3 runs (10 atoms, spin-polarised, light settings): from 27 s to 4.2 min (both of those: 12 k-points) on 4 vCPUs (Intel Xeon), summing to 7.5 min.", "r²SCAN+U relaxation, 5 runs (10 atoms, spin-polarised): from 72 s (168 k-points, 2 steps) to 8.7 min (48 k-points, 9 steps) on 16 vCPUs, summing to 19 min.", "r²SCAN+U relaxation, with its SCF unconverged (10 atoms, 48 k-points, spin-polarised, 5 steps): 3.2 min on 16 vCPUs (Intel Xeon).", "r²SCAN+U single point with band energies, 2 runs (10 atoms, 180 k-points, spin-polarised): 46 s (bands at 29 k-points) and 1.8 min (bands at 113 k-points) on 16 vCPUs (Intel Xeon).", "r²SCAN+U single point with band energies (10 atoms, 3×3×3 k-mesh, bands at 17 k-points, spin-polarised): 61 s on 4 vCPUs (Intel Xeon).", "r²SCAN+U+SOC single point with band energies, 2 runs (10 atoms, 3×3×3 k-mesh): 1.8 min (bands at 17 k-points) and 5.3 min (with a search for the band edges over many further k-points) on 16 vCPUs (Intel Xeon).", "Together these used 12 vCPU-hours."]}}